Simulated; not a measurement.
{"material": "amorphous Al₀.₈Si₀.₂O₀.₉₇N₀.₄₂ on 4H-SiC", "family": "amorphous insulators on GaN and silicon carbide", "design": {"channel": "4H-SiC", "host": "Al", "guest": "Si", "share": 0.2, "nitrogen": 0.3}, "what": "one cell of amorphous Al₀.₈Si₀.₂O₀.₉₇N₀.₄₂", "formula": "Al42N22O52Si11", "method": "Quenched from the melt with the learned potential PET-MAD, which also gave the vibrations, and relaxed with its cell in r²SCAN (our DFT code). The gap with vibrations is from one snapshot, so its difference from the gap at rest is noisy. A gap is at Γ. It passes over one filled level for every 20 anions, and up to as many empty ones that are spread over fewer than ten atoms. Our DFT code is version 0.2.0, and VASP is version 6.6.1, in our patched build r10. PET-MAD gives forces in two ways, as the gradient of its energy and by a quicker direct prediction, which needn't agree with it. This cell was quenched with the gradient, and the glasses in the method's own check against measurements with the direct forces. The optical permittivity is from r²SCAN in VASP.", "check_against_measurements": {"summary": "Barriers for holes were compared with 18 photoemission values from three groups, mostly of simple oxides on GaN. A change of insulator within one group's values was 0.63 eV off, against 1.03 eV for predicting no change, but among the metal oxides alone it was hardly better than predicting no change. Barriers for electrons failed the same check (1.6 eV off, no better than no change), and oxynitrides, the interface's own dipole and the other properties are unchecked.", "properties": {"barrier for holes": {"bar": "missed, with an error in a change of 0.63 eV, where 0.5 was allowed and predicting no change gives 1.03", "least_change_taken_as_resolved": "0.65 eV"}}, "failed": {"barrier for electrons": "an error in a change of 1.63 eV, against a bar of 0.50 and 1.60 for predicting no change"}}, "known_limit": "Against 12 measured cases on GaN and SiC, ten of this method's conduction edges were within about 0.8 eV, as often high as low. MgO's was about 3 eV too low, and that of an oxide of Al and Ti 1.5 eV too high. So a change in the barrier for electrons between insulators was no better than predicting none.", "caveats": ["By our own rule, a cell is partly crystallised if its cations' strongest Bragg peak is over half a perfect crystal's. Glassy ones have 0.15 to 0.4 of it, and some lie between.", "The hybrid's gaps of these glasses can miss those of real films by about 2 eV either way. Silica's is 9.9 eV against a measured 8.9 (Afanas'ev and Stesmans, 2000), and MgO's barriers on GaN are 2.3 eV for holes and 0.1 for electrons, against a measured 1.2 and 2.8 (Supardan and colleagues, 2019)."], "quench_ps": 13.8, "partly_crystallised": false, "density_g_cm3": 3.02, "optical_permittivity_zz": 3.127, "gap_ev": {"r2scan": 3.858, "hse06": 4.785, "dielectric_dependent_pbe0": 6.168, "dielectric_dependent_pbe0_with_vibrations": 6.147}, "cations": {"Al": {"anions_around": 4.262, "median_bond_angstrom": 1.828}, "Si": {"anions_around": 4.0, "median_bond_angstrom": 1.694}}, "largest_force_left_ev_angstrom": 0.046, "structure_from_learned_potential": {"lattice_angstrom": [[11.259, 0.0, 0.0], [0.0, 11.259, 0.0], [0.0, 0.0, 11.259]], "sites_fractional": [["Al", 0.9651, 0.2553, 0.0958], ["N", 0.7347, 0.433, 0.3283], ["O", 0.5305, 0.5378, 0.4195], ["Si", 0.8158, 0.758, 0.6271], ["Al", 0.1815, 0.0378, 0.4849], ["Al", 0.1155, 0.3914, 0.7593], ["O", 0.6855, 0.7701, 0.5511], ["Al", 0.4545, 0.3937, 0.9447], ["O", 0.4213, 0.3854, 0.7983], ["O", 0.7457, 0.9705, 0.4017], ["N", 0.2219, 0.2753, 0.7267], ["N", 0.5577, 0.2766, 0.0043], ["Al", 0.2095, 0.7079, 0.7266], ["N", 0.7609, 0.687, 0.9699], ["Al", 0.8429, 0.5556, 0.0266], ["N", 0.5473, 0.9557, 0.6814], ["Al", 0.0646, 0.7618, 0.9312], ["N", 0.0897, 0.3372, 0.4722], ["N", 0.5399, 0.5567, 0.1913], ["O", 0.3015, 0.6225, 0.1771], ["O", 0.3573, 0.4052, 0.5783], ["Al", 0.3757, 0.0886, 0.0274], ["Si", 0.4042, 0.5506, 0.1064], ["O", 0.8625, 0.1017, 0.8147], ["O", 0.5444, 0.0946, 0.4655], ["N", 0.1517, 0.1201, 0.335], ["O", 0.8992, 0.5781, 0.1778], ["O", 0.0036, 0.2617, 0.7453], ["Si", 0.1189, 0.1694, 0.7149], ["Al", 0.5857, 0.6976, 0.2578], ["O", 0.2124, 0.8072, 0.9354], ["O", 0.768, 0.9594, 0.0504], ["Al", 0.6971, 0.0971, 0.492], ["Al", 0.2555, 0.3802, 0.4434], ["Al", 0.8393, 0.2411, 0.7146], ["N", 0.8236, 0.3702, 0.582], ["Al", 0.9826, 0.0457, 0.8945], ["Al", 0.5072, 0.9817, 0.8356], ["O", 0.7081, 0.1259, 0.1711], ["O", 0.6453, 0.0503, 0.889], ["Al", 0.2328, 0.8642, 0.083], ["O", 0.2702, 0.8572, 0.7237], ["N", 0.345, 0.2431, 0.4024], ["Al", 0.058, 0.7574, 0.4671], ["Al", 0.7292, 0.7222, 0.8196], ["Al", 0.8345, 0.5643, 0.3217], ["O", 0.1844, 0.3538, 0.2738], ["O", 0.8113, 0.2977, 0.0805], ["Al", 0.7564, 0.8061, 0.0744], ["N", 0.3266, 0.1941, 0.146], ["Al", 0.6938, 0.8246, 0.4069], ["O", 0.0698, 0.6404, 0.0397], ["Al", 0.4694, 0.5884, 0.7915], ["O", 0.3775, 0.8376, 0.148], ["O", 0.9805, 0.8948, 0.9466], ["N", 0.0841, 0.3593, 0.0506], ["N", 0.7676, 0.2033, 0.3836], ["Si", 0.3632, 0.3091, 0.6901], ["O", 0.2483, 0.0021, 0.0176], ["Al", 0.5025, 0.2444, 0.423], ["O", 0.929, 0.5544, 0.4401], ["Al", 0.4304, 0.5518, 0.5457], ["O", 0.6081, 0.3225, 0.5095], ["O", 0.9175, 0.7786, 0.5308], ["O", 0.0364, 0.4912, 0.6665], ["Al", 0.6157, 0.6129, 0.0312], ["Al", 0.403, 0.8768, 0.3048], ["O", 0.3092, 0.7827, 0.3823], ["Al", 0.9743, 0.4365, 0.5293], ["Al", 0.2495, 0.6461, 0.3254], ["O", 0.546, 0.8238, 0.3449], ["O", 0.4647, 0.8549, 0.9226], ["Si", 0.0823, 0.2678, 0.3399], ["O", 0.3599, 0.0192, 0.3009], ["N", 0.7895, 0.8537, 0.7415], ["O", 0.1225, 0.0609, 0.8192], ["O", 0.1682, 0.4884, 0.8707], ["N", 0.5186, 0.0148, 0.0819], ["O", 0.9803, 0.1044, 0.0402], ["N", 0.4738, 0.5676, 0.9613], ["O", 0.4344, 0.1928, 0.6516], ["O", 0.1745, 0.7263, 0.5685], ["O", 0.5603, 0.5198, 0.6692], ["Si", 0.58, 0.4608, 0.309], ["Al", 0.3078, 0.8166, 0.5495], ["N", 0.3619, 0.4093, 0.0828], ["Si", 0.0694, 0.4885, 0.9753], ["Al", 0.2534, 0.9532, 0.8556], ["Al", 0.7417, 0.0099, 0.7555], ["O", 0.968, 0.2563, 0.2533], ["O", 0.0999, 0.0972, 0.5962], ["O", 0.3227, 0.9782, 0.5322], ["Si", 0.6579, 0.0574, 0.044], ["Al", 0.4533, 0.0539, 0.5898], ["O", 0.7318, 0.6948, 0.3227], ["O", 0.0587, 0.6999, 0.7881], ["O", 0.0994, 0.9107, 0.4314], ["O", 0.7413, 0.3447, 0.802], ["O", 0.7518, 0.1196, 0.6349], ["O", 0.7039, 0.4809, 0.023], ["O", 0.0919, 0.6822, 0.3251], ["O", 0.5763, 0.7132, 0.7803], ["Si", 0.495, 0.8666, 0.0613], ["Al", 0.9549, 0.9446, 0.1024], ["Al", 0.7058, 0.3368, 0.9624], ["O", 0.9331, 0.0099, 0.2495], ["N", 0.9361, 0.5006, 0.9086], ["Al", 0.0801, 0.974, 0.2892], ["N", 0.6002, 0.7714, 0.1121], ["Al", 0.7137, 0.4676, 0.6806], ["O", 0.3316, 0.6107, 0.7243], ["Al", 0.5563, 0.7969, 0.6478], ["Al", 0.9534, 0.5797, 0.7678], ["Al", 0.0152, 0.7076, 0.183], ["Al", 0.8034, 0.0734, 0.2925], ["N", 0.0995, 0.8662, 0.1677], ["N", 0.5538, 0.3131, 0.2723], ["O", 0.4409, 0.7281, 0.5658], ["O", 0.3784, 0.0656, 0.8629], ["O", 0.8877, 0.8025, 0.1548], ["Al", 0.722, 0.2836, 0.2273], ["N", 0.8057, 0.6193, 0.7052], ["Si", 0.7427, 0.3357, 0.4572], ["O", 0.2945, 0.5368, 0.425], ["Al", 0.2261, 0.3327, 0.1251], ["Al", 0.4652, 0.2885, 0.1411], ["Si", 0.3011, 0.149, 0.2935]]}, "structure_after_r2scan": {"lattice_angstrom": [[11.259, 0.193, -0.114], [0.193, 11.148, -0.138], [-0.114, -0.138, 11.316]], "sites_fractional": [["Al", 0.9685, 0.2583, 0.0984], ["N", 0.7348, 0.4327, 0.3318], ["O", 0.5245, 0.5273, 0.4289], ["Si", 0.8146, 0.758, 0.6268], ["Al", 0.1782, 0.042, 0.4832], ["Al", 0.1159, 0.3883, 0.7626], ["O", 0.6829, 0.7683, 0.5502], ["Al", 0.4575, 0.3899, 0.9476], ["O", 0.4214, 0.3827, 0.8024], ["O", 0.7467, 0.9666, 0.3987], ["N", 0.2234, 0.2684, 0.7294], ["N", 0.5671, 0.2699, 0.0095], ["Al", 0.2073, 0.7102, 0.7236], ["N", 0.7612, 0.6882, 0.9645], ["Al", 0.8444, 0.5557, 0.0233], ["N", 0.5424, 0.9534, 0.6797], ["Al", 0.0663, 0.7588, 0.9308], ["N", 0.0942, 0.336, 0.4746], ["N", 0.5398, 0.559, 0.1966], ["O", 0.2991, 0.6213, 0.1795], ["O", 0.3522, 0.404, 0.5844], ["Al", 0.3674, 0.0876, 0.0275], ["Si", 0.4069, 0.5516, 0.1091], ["O", 0.8585, 0.1055, 0.8193], ["O", 0.5477, 0.0936, 0.4647], ["N", 0.1549, 0.1207, 0.3325], ["O", 0.9001, 0.5767, 0.1754], ["O", 0.0039, 0.2607, 0.7489], ["Si", 0.1192, 0.1653, 0.7177], ["Al", 0.5932, 0.7022, 0.2486], ["O", 0.2137, 0.8013, 0.9328], ["O", 0.7639, 0.9663, 0.0442], ["Al", 0.7009, 0.0984, 0.4913], ["Al", 0.2553, 0.3816, 0.447], ["Al", 0.8404, 0.2396, 0.7164], ["N", 0.8277, 0.3686, 0.584], ["Al", 0.9821, 0.0462, 0.895], ["Al", 0.501, 0.9839, 0.832], ["O", 0.7048, 0.1287, 0.1721], ["O", 0.6377, 0.0527, 0.8843], ["Al", 0.2338, 0.8595, 0.0811], ["O", 0.2682, 0.8585, 0.7229], ["N", 0.3481, 0.2434, 0.404], ["Al", 0.0539, 0.7633, 0.4662], ["Al", 0.7294, 0.7244, 0.816], ["Al", 0.838, 0.5601, 0.319], ["O", 0.1851, 0.3585, 0.2773], ["O", 0.813, 0.2978, 0.0829], ["Al", 0.7568, 0.8127, 0.0672], ["N", 0.3274, 0.1954, 0.1487], ["Al", 0.6943, 0.8224, 0.4086], ["O", 0.072, 0.6391, 0.04], ["Al", 0.4688, 0.5877, 0.7934], ["O", 0.3812, 0.8352, 0.145], ["O", 0.9799, 0.8945, 0.9446], ["N", 0.0862, 0.3598, 0.0535], ["N", 0.7724, 0.1999, 0.3843], ["Si", 0.3622, 0.3068, 0.693], ["O", 0.2456, 0.9983, 0.0184], ["Al", 0.5055, 0.2463, 0.4232], ["O", 0.9304, 0.5507, 0.4399], ["Al", 0.4235, 0.5505, 0.5505], ["O", 0.6142, 0.3173, 0.5124], ["O", 0.9133, 0.781, 0.5302], ["O", 0.0388, 0.4889, 0.6686], ["Al", 0.617, 0.6193, 0.0212], ["Al", 0.4006, 0.8715, 0.3048], ["O", 0.3062, 0.7837, 0.3815], ["Al", 0.976, 0.435, 0.5315], ["Al", 0.2472, 0.6456, 0.3271], ["O", 0.5464, 0.8224, 0.3434], ["O", 0.4605, 0.8582, 0.9207], ["Si", 0.0853, 0.2721, 0.3397], ["O", 0.3667, 0.018, 0.2986], ["N", 0.7877, 0.855, 0.7419], ["O", 0.1199, 0.0576, 0.82], ["O", 0.1718, 0.4833, 0.8755], ["N", 0.5158, 0.02, 0.0789], ["O", 0.983, 0.1053, 0.0409], ["N", 0.4721, 0.5675, 0.9635], ["O", 0.4395, 0.1913, 0.6537], ["O", 0.1722, 0.7307, 0.5666], ["O", 0.5597, 0.5145, 0.6751], ["Si", 0.5783, 0.4625, 0.3138], ["Al", 0.3048, 0.8187, 0.5504], ["N", 0.3666, 0.4082, 0.0843], ["Si", 0.0722, 0.4875, 0.9766], ["Al", 0.2524, 0.9502, 0.8571], ["Al", 0.7378, 0.0133, 0.7566], ["O", 0.9698, 0.2655, 0.2541], ["O", 0.0957, 0.0945, 0.5975], ["O", 0.3207, 0.98, 0.5303], ["Si", 0.6499, 0.0698, 0.0392], ["Al", 0.4547, 0.0539, 0.5836], ["O", 0.7356, 0.6937, 0.3205], ["O", 0.0589, 0.6992, 0.786], ["O", 0.0945, 0.9149, 0.4285], ["O", 0.742, 0.3456, 0.8035], ["O", 0.7528, 0.1184, 0.6357], ["O", 0.7048, 0.4842, 0.019], ["O", 0.0881, 0.684, 0.3251], ["O", 0.5756, 0.7128, 0.7802], ["Si", 0.4947, 0.871, 0.0593], ["Al", 0.9531, 0.9471, 0.0988], ["Al", 0.7101, 0.3358, 0.963], ["O", 0.9332, 0.0145, 0.2455], ["N", 0.9394, 0.5006, 0.9058], ["Al", 0.0806, 0.975, 0.2858], ["N", 0.6039, 0.7744, 0.107], ["Al", 0.7143, 0.4657, 0.6815], ["O", 0.3315, 0.6104, 0.7213], ["Al", 0.5539, 0.7932, 0.6465], ["Al", 0.954, 0.58, 0.7675], ["Al", 0.015, 0.7086, 0.1815], ["Al", 0.7983, 0.0674, 0.2906], ["N", 0.1008, 0.8646, 0.1647], ["N", 0.5545, 0.3134, 0.275], ["O", 0.4376, 0.7256, 0.5659], ["O", 0.3703, 0.0679, 0.8652], ["O", 0.8879, 0.806, 0.1491], ["Al", 0.7245, 0.2838, 0.2293], ["N", 0.806, 0.6189, 0.7014], ["Si", 0.746, 0.3339, 0.4588], ["O", 0.2913, 0.5382, 0.4297], ["Al", 0.2292, 0.3374, 0.1296], ["Al", 0.4685, 0.2832, 0.1431], ["Si", 0.304, 0.1486, 0.2944]]}, "run_times": ["r²SCAN and HSE06 on the channel's crystal in our DFT code (8 atoms): 8 s on 16 vCPUs (Intel Xeon).", "melt and quench of the insulator on the channel with PET-MAD, 10 runs (298 atoms): 850 to 2,720 s each on 16 vCPUs (AMD EPYC, Intel Xeon).", "r²SCAN relaxation of the stack in our DFT code, 10 runs (394 atoms): 168 to 288 s each on 16 vCPUs (Intel Xeon).", "melt, quench and vibrations of the glass with PET-MAD, on its energy's gradient, 6 runs (127 atoms): 3,241 to 4,919 s each on 4 vCPUs (AMD EPYC, Intel Xeon).", "r²SCAN relaxation of the glass in our DFT code, 6 runs (127 atoms): 77 to 167 s each on 16 vCPUs (AMD EPYC).", "levels of the glass in our DFT code, once with HSE06 and twice with dielectric-dependent PBE0, 6 runs (127 atoms): 122 to 222 s each on 16 vCPUs (AMD EPYC, Intel Xeon)."]}